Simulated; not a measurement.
{"formula": "YAuO2", "space_group": "R-3m", "property": "orbital make-up of the electronic states", "method": {"name": "r²SCAN, with Löwdin's projections of the states", "program": "our DFT code", "known_error": "In our tests on 61 crystals, our DFT code and VASP agreed within 0.05 eV on a centre and 1 point on a share nine times in ten, but another choice of orbitals often changes a share by 10 to 60% of itself, and typically moves a centre by 0.1 eV, or by 0.3 for an early metal's d and 0.7 for a metal's p."}, "notes": ["Our DFT code projects the states on free atoms' orbitals, made orthogonal by Löwdin's method, and our own script averages over energy, so counts and shares are approximate.", "A shell's centre is the mean energy of the middle 80% of its filled states, over all its element's atoms, and its marks are the means around their 10% and 90% points. Its count includes its share of the bonds, so a formally empty shell has one too.", "What a shell has below the lowest energy that is counted, as in the 2s bands of N, O and F, is left out, so its count can be short.", "Energies are from the valence-band top, and states are counted down to −12 eV. A shell may have gaps between its marks, so its centre is a mean and needn't be a level. Weight in a distant band can pull a mark far out, and the centre too.", "The shares of the highest filled and the lowest empty state are means over any states that are degenerate with them. Those within 0.3 eV can differ, since a flatter band nearby can outweigh that state.", "The d shell of Y is wide enough to take in part of the neighbours' states, so its weight in the filled states can be too high.", "These states are calculated without spin–orbit coupling, which would split Au 5d.", "The remaining notes are on the crystal's structure and ground state.", "In our tests on compounds of Rh, Ir, Pd, Pt or Au with oxygen or a halogen, the gap in r²SCAN was typically 30 to 50% narrower than HSE06's, which may itself be too wide.", "With spin–orbit coupling a gap in r²SCAN is usually too narrow, so it needn't be nearer the real one than the gap without."], "caution": "Some of these results are doubtful; see the notes after them.", "values": {"filled_shells": {"Y 4d": {"electrons_per_atom": 1.2, "centre_eV": -3.53, "lower_mark_eV": -5.3, "upper_mark_eV": -1.0}, "Au 5d": {"electrons_per_atom": 9.5, "centre_eV": -2.2, "lower_mark_eV": -4.6, "upper_mark_eV": -0.6}, "O 2p": {"electrons_per_atom": 5.0, "centre_eV": -3.27, "lower_mark_eV": -5.3, "upper_mark_eV": -0.8}}, "shares_within_0.3_eV_of_the_valence_band_top_percent": {"Au 5d": 55, "O 2p": 16, "Y 4d": 2, "the rest": 27}, "shares_within_0.3_eV_of_the_conduction_band_bottom_percent": {"Y 4d": 43, "O 2p": 8, "Au 5d": 3, "the rest": 46}, "shares_of_the_highest_filled_state_percent": {"Au 5d": 57, "O 2p": 16, "the rest": 28}, "shares_of_the_lowest_empty_state_percent": {"Y 4d": 50, "O 2p": 8, "the rest": 43}}, "structure": {"cell": {"a": 3.556, "c": 18.08}, "sites": [["Y", "3a", 0, 0, 0], ["Au", "3b", 0, 0, 0.5], ["O", "6c", 0, 0, 0.3883]], "relaxed_in": "r²SCAN", "starting_structure": "a calculated one from the Alexandria database"}, "ground_state": {"method": "r²SCAN", "program": "our DFT code", "energy_above_hull_meV_per_atom": 60, "magnetic_order": "none"}, "notes_on_the_results": {"notes": ["The rest of the states lies in shells that aren't named, such as most elements' outer s, or in no orbital, as between the atoms. At the conduction-band bottom it is so large that the named shells are a poor description. Most metals' empty p shells aren't projected on, so their neighbours' counts and shares take in part of that weight."]}, "run_times": {"this_property": ["Our DFT code, r²SCAN single point with density of states (4 atoms, 8×8×8 k-mesh, 18×18×18 k-mesh for the density of states): 20 s on 4 vCPUs (AMD EPYC)."]}}